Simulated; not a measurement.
{"property": "adsorption energy", "adsorbate": "SiH3(NiPr2)", "adsorbate_name": "(diisopropylamino)silane", "adsorbate_formula": "C6H17NSi", "surface": "amorphous SiO₂ with 4.1 OH per nm²", "series": ["Adsorption of the monoaminosilanes on amorphous SiO₂ with 4.1 OH per nm², changing the amino group", "Adsorption of SiH3(NiPr2) on hydroxylated amorphous oxides, changing the oxide", "Adsorption of SiH3(NiPr2) on hydroxylated SiO₂, changing its form and face", "Adsorption of SiH3(NiPr2) on the metals, nitrides and oxides that meet in selective deposition, changing the surface", "Adsorption of SiH3(NiPr2) on amorphous SiO₂, changing how the surface is ended"], "definition": "The energy of the slab with one adsorbate, less those of the relaxed clean slab and the free adsorbate, so that a negative one means binding. It has no zero-point, thermal or spin–orbit term.", "method": "Plane-wave PAW DFT, with a dipole correction and Gaussian smearing of 0.01 eV, extrapolated to none. r²SCAN+rVV10 relaxed the slabs at a cutoff of 570 eV with the Γ point. rev-vdW-DF2, RPBE-D3, HSE06-D3 and ωB97M-V are self-consistent single points on those structures, at 510 eV (570 for ωB97M-V). D3 is the dftd3 library's, with zero damping for RPBE and Becke–Johnson damping for HSE06. The free adsorbate is in a box, at Γ, relaxed from a conformer that the learned potential OrbMol chose. The DFT code's cutoffs are the middle of a smooth edge, and its single points have its search for lower electronic states. The slab's runs have no spin, and that with the adsorbate was tested for a magnetic state.", "slab": "The slab was cut from a glass that the learned potential PET-MAD-S 1.6 quenched from the melt, and that r²SCAN+rVV10 relaxed to zero stress. Its lower part is held, and the cut bonds there are capped with H or OH. That potential chose which silanols to condense, and annealed the top, and r²SCAN+rVV10 then chose among several forms. Its cell has 60 O, 29 Si and 12 H, and one adsorbate on one side, which is 0.69 per nm².", "search": "The learned potential PET-MAD with D3 and another learned potential proposed poses from 240 starts and 48 further moves. DFT took a few steps in 14 trials, and went on to relax 7. The search was for the whole molecule, and didn't look for its reactions, whose products may lie much lower. One of DFT's starts was a structure from a separate study on the same slab. Starts were put in contact, so a barrier may lie between the gas and a structure here.", "known_errors": "Against 14 measured energies of small molecules on hydroxylated silica, r²SCAN+rVV10 failed our check. It missed them by 0.51 eV on average (95% of their mean), mostly binding too strongly, and changes between like cases by 0.30 eV (326%). The other methods' errors in the energies were 83% in rev-vdW-DF2, 78% in RPBE-D3, 101% in HSE06-D3 and 93% in ωB97M-V. All but one of those cases set a powder against the best site of a small patch of glass, which has deep hollows and strained Si. They leave out additions across a Si–O bond, by a rule made after the first results. On quartz, the one crystal, r²SCAN+rVV10's error was 5%. None of those adsorbates had Si. In 76 adsorptions of molecules on silicon and, less often, its oxide and nitride, mostly weak ones, the mean differences from our values corrected to CCSD(T) were 8% (0.05 eV) for r²SCAN+rVV10, 10% for rev-vdW-DF2, 12% for ωB97M-V, 15% for RPBE-D3 and 17% for HSE06-D3. In 70 random cases, two searches that were at least as thorough as this one differed by over 0.05 eV in five (by up to 1.2 eV, or about 50%), and in a sixth only one of them found a minimum with the molecule whole. So a lower structure is missed in a few per cent or more. In 25 cases, 1.3 to 2 times the area moved the energy by 0.02 eV on average (1%), and 0.19 at most. In 27 cases on nine crystalline faces, a slab half as thick again moved it by 0.01 eV on average (1%) and 0.08 at most, but on rutile TiO₂(110) the thickness moved it by up to 0.3 eV (12%). ", "notes": ["This is one patch of 1.5 nm² of one glass, whose sites differ from each other and from other patches'. It has strained small rings, and hollows about 5 Å deep.", "Relaxed again without the adsorbate, the slab ended 0.02 eV below its first form in r²SCAN+rVV10, and the energies count from that lower one.", "The energies here count from a higher, metastable form."], "adsorption_energy_eV": {"r²SCAN+rVV10": -1.1, "rev-vdW-DF2": -1.06, "RPBE-D3": -1.1, "HSE06-D3": -1.13, "ωB97M-V": -1.09}, "agreement": "The 5 functionals agree on the sign. They span 0.07 eV, or 6% of r²SCAN+rVV10's value.", "lower_product_from_another_start": {"about": "So in r²SCAN+rVV10 the whole adsorbate is at best metastable. The barrier to this wasn't calculated and may be high, and other products may lie lower.", "binding": "It is split into C6H16NSi (bonded to the surface's O) and H (bonded to the surface's Si). Within the adsorbate 1 Si–H bond opened. Within the slab 1 Si–O bond opened.", "energy_from_the_same_zero_eV": {"r²SCAN+rVV10": -1.64, "rev-vdW-DF2": -1.59, "RPBE-D3": -1.71, "HSE06-D3": -1.73, "ωB97M-V": -1.65}}, "log10_of_the_desorption_rate_per_s": {"about": "Only an estimate, which takes the binding energy for the barrier. Its prefactor of 1e16 per second is assumed, and could be off by two or three powers of ten. Each 0.1 eV of error in the energy is about another, and r²SCAN+rVV10 mostly binds too strongly, so the true rate is probably higher, and may lie outside the range. A reaction may come first.", "150 °C": {"r²SCAN+rVV10": 3, "range_over_the_functionals": [3, 3]}, "300 °C": {"r²SCAN+rVV10": 6, "range_over_the_functionals": [6, 7]}}, "in_r²SCAN+rVV10": {"geometry": {"about": "A bond here is a distance within 0.4 Å of the sum of two covalent radii, or 0.3 Å with H.", "binding": "No atom of it is within bonding distance of the surface. It accepts 1 hydrogen bond.", "hydrogen_bonds_ang": [{"surface O–H···N": 1.59}], "height_of_its_lowest_C_over_the_outermost_O_ang": -1.52, "its_most_changed_bonds_free_and_adsorbed_ang": {"Si–N": [[1.715, 1.765]], "C–N": [[1.469, 1.507], [1.471, 1.495]], "Si–H": [[1.495, 1.48], [1.484, 1.478], [1.485, 1.486]]}, "largest_move_in_the_slab_but_for_H_ang": {"O": 0.3}, "shortest_distance_to_its_periodic_images_ang": 5.7}, "parts_of_the_energy_eV": {"straining_the_slab": 0.3, "straining_the_adsorbate": 0.2, "between_its_periodic_images_without_the_slab": 0.0, "joining_the_two_in_those_shapes": -1.6}, "rVV10's_term_within_the_whole_eV": -0.56, "bader_charges_e": {"net_on_the_adsorbate's_atoms": 0.12, "at_its_closest_bonds_before_and_after": {"surface H (which had bonds to 1 O)": [0.62, 0.62], "adsorbate N (which had bonds to 2 C and 1 Si)": [-1.54, -1.49]}}, "dipole_of_the_free_adsorbate_debye": 1.41, "shift_of_the_vacuum_level_on_adsorption_eV": 0.1, "other_relaxed_structures": [{"binding": "No atom of it is within bonding distance of the surface. It accepts 1 hydrogen bond.", "energy_from_the_same_zero_eV": -0.85}, {"binding": "No atom of it is within bonding distance of the surface, and it has no ordinary hydrogen bond.", "energy_from_the_same_zero_eV": -0.83}], "structure": {"about": "In Å, from the slab's nearest atom, with z along the outward normal.", "cell_ang": [[12.048, 0.0, 0.0], [-0.184, 12.041, 0.0], [0.0, 0.0, 32.0]], "adsorbate": ["Si -1.33 0.57 2.13", "H -0.47 1.73 2.45", "H -0.69 -0.67 2.60", "H -2.64 0.73 2.81", "C -2.42 2.92 0.26", "C -1.37 1.92 -0.25", "C -1.35 1.88 -1.77", "N -1.45 0.55 0.37", "C -2.40 -0.43 -0.26", "C -2.34 -1.76 0.47", "C -3.85 0.04 -0.34", "H -3.42 2.68 -0.07", "H -2.42 2.98 1.35", "H -2.16 3.91 -0.11", "H -0.40 2.31 0.08", "H -2.30 1.56 -2.19", "H -0.56 1.23 -2.15", "H -1.16 2.89 -2.14", "H -2.03 -0.59 -1.29", "H -2.80 -1.68 1.46", "H -1.32 -2.12 0.59", "H -2.90 -2.50 -0.09", "H -3.98 0.90 -1.00", "H -4.46 -0.77 -0.74", "H -4.23 0.31 0.65"], "nearest_atoms_of_the_slab": ["H 0.00 0.00 0.00", "O 1.02 -0.37 -2.86", "O 0.16 -2.43 -1.45", "O 1.03 4.14 -0.95", "H 1.78 1.16 -0.55", "O -4.41 1.43 -3.70", "H -6.85 -1.57 0.00", "O 0.99 -0.25 -0.24", "O -6.85 -2.35 -0.56", "O -1.33 -4.52 -1.41", "O -1.96 3.87 -4.77", "O 0.31 4.83 -3.84", "O 2.42 1.87 -0.76", "O -4.15 4.05 -2.66", "O 1.85 2.87 -3.19", "Si 1.25 -1.25 -1.48", "O -6.87 2.12 -0.50", "O -3.15 -3.58 -3.07", "H 0.97 5.08 -1.16", "Si 2.18 3.22 -1.62", "O -3.81 6.34 -1.45", "O -5.94 4.58 -0.91", "Si -1.13 5.24 -4.43", "Si -4.94 2.98 -3.61", "Si -2.54 -4.93 -2.38", "O -4.14 -1.23 -4.12", "Si 0.05 -3.94 -1.99", "Si -4.95 5.31 -1.96"]}}, "orbital_levels_from_the_vacuum_eV": {"about": "A thin slab's edges differ from a thick crystal's, and may be those of either face. An empty level within 1.2 eV of the vacuum is left out.", "r²SCAN+rVV10": {"free_adsorbate": {"highest_filled": -5.15}, "clean_slab_on_the_mesh": {"highest_filled": -7.92, "lowest_empty": -1.73}, "with_the_adsorbate_on_the_mesh": {"highest_filled": -6.39, "lowest_empty": -1.82, "shares_of_those_on_the_adsorbate": [0.83, 0.06]}}, "HSE06": {"free_adsorbate": {"highest_filled": -5.83}, "clean_slab_on_the_mesh": {"highest_filled": -8.86, "lowest_empty": -1.55}, "with_the_adsorbate_on_the_mesh": {"highest_filled": -7.03, "lowest_empty": -1.58, "shares_of_those_on_the_adsorbate": [0.84, 0.05]}}}, "runs_below": "They are those on the slab with its adsorbate, and any that ran out of memory. The references' had like inputs, and are left out with their warnings. The first steps were stopped after six on purpose, which the DFT code can call a failure.", "run_times": ["relaxations with a learned potential, and not DFT (126 atoms): 60 s on one shared H100.", "search for poses with the learned potential PET-MAD-S 1.6.0 and D3 (126 atoms): 1,620 s on 16 vCPUs (AMD EPYC).", "r²SCAN+rVV10 first steps from several poses in the DFT code, 4 runs (126 atoms): 280 to 490 s each on 8 vCPUs (AMD EPYC).", "r²SCAN+rVV10 relaxation, 7 runs (126 atoms): 93 to 539 s each on 8 vCPUs (AMD EPYC).", "r²SCAN+rVV10 single point, 4 runs (126 atoms): 102 to 258 s each on 8 vCPUs (AMD EPYC, Intel Xeon).", "rev-vdW-DF2 and RPBE single points, 2 runs (126 atoms): 33 to 63 s each on 8 vCPUs (AMD EPYC, Intel Xeon).", "HSE06 single point (126 atoms): 212 s on 8 vCPUs (AMD EPYC).", "run in the DFT code that needed more memory: 260 s on 8 vCPUs (AMD EPYC).", "ωB97M-V single point (126 atoms): 373 s on 16 vCPUs (AMD EPYC).", "HSE06 single point (126 atoms): 20 s on one H200.", "ωB97M-V single point (126 atoms): 20 s on one H200."]}